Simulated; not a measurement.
{"formula": "Ba12PdAu5", "space_group": "C2/m", "property": "relaxed structure and formation energy", "method": {"name": "r²SCAN+rVV10", "program": "dft", "known_error": "On layered crystals in our tests, it missed measured formation enthalpies by 0.08 eV per atom and volumes by 1.9% on average. Its competing phases and elements may have used any of our builds. Put on one zero, their energies agreed within 0.13 meV per atom in nine of ten, but about one magnetic run in fifty ended in another state."}, "notes": ["A learned potential took the relaxation's first steps, and DFT finished it. No distortion of lower symmetry was looked for, except any that an order of spins or orbitals brings, so the crystal may be unstable against one.", "The values with spin–orbit coupling rest on a further run, with no atom moved and the spins started along c. All the others leave it out.", "The hull is built from a list of measured and predicted phases of these elements, in the same method. Most of those were relaxed by a learned potential and then loosely by DFT, which in a few left the potential's cell as it was.", "In our tests the cohesive energies of 22 transition metals missed by 0.4 eV per atom on average, and a compound carries its elements' errors in proportion.", "The states at the Fermi level are averaged over about 0.1 eV.", "A label such as Ba1 counts that element's sites, in the structure's order.", "The formation energy is relative to bcc Ba, fcc Pd (ferromagnetic in r²SCAN+rVV10, unlike the real metal; the moments lower that metal by about 10 meV per Pd atom) and fcc Au.", "Our list of phases has no other structure of this formula, so none was compared."], "caution": "Some of these results are doubtful; see the notes after them.", "structure": {"cell": {"a": 8.116, "b": 14.055, "c": 15.21, "beta": 100.22}, "sites": [["Ba", "4i", 0.127, 0, 0.3812], ["Ba", "4i", 0.2853, 0, 0.8832], ["Ba", "8j", 0.1265, 0.3335, 0.3788], ["Ba", "8j", 0.201, 0.1621, 0.1168], ["Pd", "2a", 0, 0, 0], ["Au", "2d", 0, 0.5, 0.5], ["Au", "4g", 0, 0.3333, 0], ["Au", "4h", 0, 0.1676, 0.5]], "relaxed_in": "r²SCAN+rVV10", "before_relaxation": {"source": "a calculated one from the Alexandria database", "space_group": "C2/m", "cell": {"a": 8.29, "b": 14.355, "c": 15.377, "beta": 100.34}, "sites": [["Ba", "4i", 0.1276, 0, 0.3828], ["Ba", "4i", 0.286, 0, 0.885], ["Ba", "8j", 0.127, 0.3333, 0.3813], ["Ba", "8j", 0.2003, 0.1621, 0.115], ["Pd", "2a", 0, 0, 0], ["Au", "2d", 0, 0.5, 0.5], ["Au", "4g", 0, 0.3333, 0], ["Au", "4h", 0, 0.1671, 0.5]]}}, "values": {"formation_energy_eV_per_atom": -0.493, "energy_above_hull_meV_per_atom": 17, "cohesive_energy_eV_per_atom": 3.28, "band_gap_eV": 0.0, "states_at_fermi_level_per_eV_per_atom": 0.75, "unenhanced_sommerfeld_coefficient_mJ_per_K2_per_mol_of_atoms": 1.78, "density_g_per_cm3": 5.33, "volume_Å3_per_atom": 47.43, "magnetic_order": "ferromagnetic", "kind_of_order_is_decided_in_this_method": true, "net_moment_μB_per_formula_unit": 1.07, "formation_energy_with_spin_orbit_eV_per_atom": -0.489, "band_gap_with_spin_orbit_eV": 0.0, "dimensions_of_bonding": 2, "is_polar": false, "nearest_neighbours_Å": {"Ba–Pd": 3.16, "Ba–Au": 3.24}, "neighbours": {"Ba1 and Ba3": "3 Au at 3.24 to 3.26 Å", "Ba2 and Ba4": "1 Pd at 3.16 Å and 2 Au at 3.25 Å", "Pd": "6 Ba at 3.16 Å [octahedron]", "Au1, Au2 and Au3": "6 Ba at 3.24 to 3.26 Å [octahedron, angles 85 to 94°]"}, "lowest_mixture_of_other_formulas": [{"formula": "Ba3Au2", "space_group": "R-3", "share_of_atoms": 0.586, "formation_energy_eV_per_atom": -0.629, "structure_is_from": "the Materials Project"}, {"formula": "Ba10Pd3", "space_group": "C2", "share_of_atoms": 0.241, "formation_energy_eV_per_atom": -0.3, "structure_is_from": "our own calculations"}, {"formula": "Ba3Au", "space_group": "P6_322", "share_of_atoms": 0.173, "formation_energy_eV_per_atom": -0.397, "structure_is_from": "our own calculations"}], "energy_above_that_mixture_meV_per_atom": 17}, "notes_on_the_results": {"notes": ["The strongest bonds, judged by their lengths, form layers, and the shortest contact between those is Ba–Ba at 4.75 Å.", "The relaxed crystal is itself among the listed phases, one from Alexandria.", "DFT often gives a metal weak moments that the real one lacks, so this one's may not be real.", "Its states at the Fermi level have no value with spin–orbit coupling, since the ground state and the further runs with it and without it don't all have the same net moment, which may or may not be the coupling's doing."]}, "run_times": {"relaxation_and_ground_state": ["The learned potential PET-MAD, first guess at the structure, which DFT may not use (18 atoms): 16 s on 4 vCPUs (AMD EPYC).", "r²SCAN+rVV10 single point, 12 runs (18 atoms): from 11 s (45 k-points, light settings) to 3.7 min (45 k-points, spin-polarised, light settings) on 16 vCPUs, summing to 12 min.", "r²SCAN+rVV10 relaxation, 4 runs (18 atoms): from 26 s (48 k-points, 5 steps) to 2.9 min (135 k-points, spin-polarised, 2 steps) on 16 vCPUs (AMD EPYC), summing to 5.7 min.", "r²SCAN+rVV10 single point with band energies (18 atoms, 135 k-points, bands at 103 k-points, spin-polarised): 3.5 min on 16 vCPUs (AMD EPYC).", "r²SCAN+rVV10 single point with density of states (18 atoms, 24 k-points, 192-point k-mesh for the density of states, spin-polarised): 89 s on 16 vCPUs (Intel Xeon).", "r²SCAN+rVV10+SOC single point with density of states (18 atoms, 24 k-points, 192-point k-mesh for the density of states): 3.8 min on 16 vCPUs (AMD EPYC).", "Together these used 7.2 vCPU-hours."]}}